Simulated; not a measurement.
{"formula": "Ca3Pd2Ag7", "space_group": "R-3m", "property": "optical response and colour of a metal", "method": {"name": "r²SCAN", "program": "dft", "known_error": "In our tests on 21 metals, its reflectance near 633 nm missed the measured one by 4 percentage points in the median, but by 19 to 28 in copper, TiN and AuAl₂, and in an earlier test by 38 in VN."}, "notes": ["The spectrum is that of independent particles, without local fields or spin–orbit coupling. The free electrons' damping isn't calculated, but taken as 0.1 eV. The transitions between bands are smeared by 0.1 eV, and their lifetimes, which would smooth peaks and dips, are left out.", "A reflectance is a flat surface's at normal incidence, and the colour is that of its mirror reflection in daylight. They and ε are means over polarisations. The film is free-standing and has that mean ε, and the sunlight is AM1.5G. The sphere is far smaller than the wavelength, and a value for a range is a mean over photon energy.", "r²SCAN puts the filled d bands of Ag too high, so any transitions from them begin too low, in a true metal by some tenths of an eV.", "The lowest plasmon is taken as the first energy at which ε₁ rises through zero with an ε₂ under 2, or under 5 if that zero is sharp. The strongest peak of energy loss can lie far higher."], "values": {"unscreened_plasma_energy_of_free_electrons_eV": 5.12, "least_unscreened_plasma_energy_over_polarisations_eV": 5.06, "polarisation_of_plasmon_and_onset": "none, as they are those of the mean ε", "lowest_plasmon_eV": 7.58, "interband_onset_eV": null, "reflectance_percent": {"450 nm": 51, "550 nm": 55, "633 nm": 70, "650 nm": 73}, "permittivity_at_633_nm": {"ε1": -8.4, "ε2": 6.1}, "interband_ε2": {"0.5 eV": 80, "0.75 eV": 41, "1 eV": 28, "1.25 eV": 14, "1.5 eV": 9.7, "2 eV": 5.8, "3 eV": 6.2, "5 eV": 3.7}, "plasmonic_quality_−ε1/ε2_at_633_nm": 1.4, "colour_CIELAB": {"L*": 80, "a*": 8, "b*": 7, "C*": 11}, "sunlight_absorbed_by_an_opaque_piece_percent": 28, "daylight_through_a_10_nm_film_percent": 49, "width_of_hyperbolic_range_eV": 0.0, "absorption_of_a_small_sphere_in_water_um2_per_um3": {"400 to 700 nm": 35, "700 to 1350 nm": 3.7}, "mean_interband_ε2_from_800_to_2500_nm": 30}, "structure": {"cell": {"a": 5.564, "c": 27.572}, "sites": [["Ca", "3a", 0, 0, 0], ["Ca", "6c", 0, 0, 0.1402], ["Pd", "6c", 0, 0, 0.3331], ["Ag", "3b", 0, 0, 0.5], ["Ag", "18h", 0.1655, 0.8345, 0.251]], "relaxed_in": "r²SCAN", "starting_structure": "a calculated one from the Alexandria database"}, "ground_state": {"method": "r²SCAN", "program": "dft", "energy_above_hull_meV_per_atom": 53, "magnetic_order": "none"}, "notes_on_the_results": {"notes": ["The free electrons' plasma energy is 5.12 eV (5.1 across c and 5.2 along c). The mean ε₁ first rises through zero at 6.26 eV, but with an ε₂ of 2.8 that is too damped to count as a plasmon. With such a loss a zero counts only if its width is under a fifth of its energy, and this one's width is more than that energy. The lowest zero that is sharp, or has little loss, is the plasmon at 7.58 eV. By axis, the lowest plasmons are: none under 8 eV (a zero at 4.96 eV is too damped) across c and 7.48 eV (a zero at 5.93 eV is too damped) along c.", "Up to 8 eV, the mean ε₂ of the transitions between bands has a local peak of 7.2 at 2.6 eV. It is already over 1 at 0.3 eV, the lowest energy that is looked at, so no onset is given. A clear window, in which it stays under 1 just above the plasmon, is looked for only where the plasmon lies under 5 eV.", "At 633 nm, depending on the polarisation, it reflects 68% across c and 75% along c, a contrast of 7 points.", "The absorption of a small sphere of it in water has no strong, clear peak between 0.5 and 5 eV, but rises to 84 μm² per μm³ by 5 eV. The sphere's plasmon needs ε₁ near −3.5 and a small ε₂.", "From 5.93 eV to 7.31 eV, ε₁ is negative for one polarisation and positive for another, and that is the widest of several such stretches. But to count as hyperbolic it has to be larger in size than ε₂ in both, and no such range is 0.05 eV wide. Within that stretch it comes nearest at 6.54 eV, where ε is −0.24 + 3.0i across c and 0.20 + 2.5i along c."]}, "run_times": {"this_property": ["r²SCAN single point with independent-particle optics (12 atoms, 256 k-points, 197 bands, k·p interpolation between the k-points): 3.2 min on 4 vCPUs (Intel Xeon)."]}}